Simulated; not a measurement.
{"formula": "Na3NpO4(OH)2·6H2O", "space_group": "C2/c", "property": "effective masses", "method": {"name": "r²SCAN+rVV10 without spin–orbit coupling or phonons, as the bare bands' conductivity masses, averaged over each edge's carriers at 300 K", "program": "The DFT code and BoltzTraP2 26.3.1"}, "notes": ["A carrier's mass is the harmonic mean over directions.", "The distance to the next band is the least at one k-point, among the states within 0.1 eV of the edge.", "A density-of-states mass gives the effective density of states at 300 K, and can lie under the conductivity mass where a band isn't parabolic.", "Values are capped at 50 mₑ. A heavier mass is only rough, and the interpolation's noise can make it far too light.", "In reality an actinide's 5f bands are much changed by spin–orbit coupling and by correlation, which are left out, so the figures for any edge that is made of them are only a rough guide.", "Coordinates of k are in the reciprocal axes of the conventional cell.", "The remaining notes are on the crystal's structure and ground state.", "Where empty 5f levels set the gap, that in r²SCAN+rVV10 can be far narrower than a hybrid functional's, and we haven't tested it against measurement.", "With spin–orbit coupling a gap in r²SCAN+rVV10 is usually too narrow, so it needn't be nearer the real one than the gap without."], "caution": "Some of these results are doubtful; see the notes after them.", "values": {"electron_mass_mₑ": "over 50", "electron_masses_by_direction_mₑ": {"at 13° from [10−1]": "over 50", "along b": "over 50", "at 2° from [101]": "over 50"}, "electron_mass_within_layers_mₑ": "over 50", "electron_density_of_states_mass_mₑ": 41, "effective_density_of_conduction_states_at_300_K_per_cm3": 6.5e+21, "conduction_bottom_at": "Γ", "distance_to_the_next_conduction_band_eV": 0.0, "hole_mass_mₑ": 25, "hole_masses_by_direction_mₑ": {"at 13° from the normal to the bc plane": 13, "at 13° from c": 40, "along b": "over 50"}, "hole_mass_within_layers_mₑ": 21, "hole_density_of_states_mass_mₑ": 16, "effective_density_of_valence_states_at_300_K_per_cm3": 1.6e+21, "valence_top_at": "zone-boundary point k = (1, 0, 0)", "distance_to_the_next_valence_band_eV": 0.0}, "structure": {"cell": {"a": 12.942, "b": 8.737, "c": 10.919, "beta": 118.07}, "sites": [["Na", "4e", 0, 0.5818, 0.25], ["Na", "8f", 0.1286, 0.1599, 0.3843], ["Np", "4c", 0.25, 0.25, 0], ["O", "8f", 0.0622, 0.0438, 0.1682], ["O", "8f", 0.0962, 0.3795, 0.0048], ["O", "8f", 0.1329, 0.391, 0.272], ["O", "8f", 0.1551, 0.233, 0.8036], ["O", "8f", 0.1562, 0.3267, 0.5623], ["O", "8f", 0.1936, 0.0597, 0.0246], ["H", "8f", 0.0233, 0.333, 0.9903], ["H", "8f", 0.0832, 0.0598, 0.7065], ["H", "8f", 0.0996, 0.0546, 0.1092], ["H", "8f", 0.1349, 0.3827, 0.1833], ["H", "8f", 0.1311, 0.4354, 0.5436], ["H", "8f", 0.1672, 0.3019, 0.6552], ["H", "8f", 0.2035, 0.4463, 0.3361]], "relaxed_in": "r²SCAN+rVV10", "starting_structure": "a calculated one from the Materials Project"}, "ground_state": {"method": "r²SCAN+rVV10", "program": "dft", "energy_above_hull_meV_per_atom": 2, "magnetic_order": "none"}, "notes_on_the_results": {"notes": ["The conduction band comes within 0.02 eV of its bottom at the zone-boundary point k = (1, 0, 0) too.", "Electrons, whose edge lies at Γ: 6100 mₑ at 13° from [10−1], 13000 along b and 15000 at 2° from [101], with a harmonic mean of 9900. Within the layers the mass runs from 13000 mₑ along b to 15000 along [101], with a harmonic mean of 14000. Their band comes within 0.02 eV of that edge at the zone-boundary point k = (1, 0, 0), where the gap counts as direct. Their density-of-states mass, with all bands and valleys, is 40.8 mₑ. Two bands meet at the edge.", "Holes, whose edge lies at the zone-boundary point k = (1, 0, 0): 12.7 mₑ at 13° from the normal to the bc plane, 39.5 at 13° from c and 57 along b, with a harmonic mean of 24.6. Within the layers the mass runs from 13.0 mₑ along [101] to 57 along b, with a harmonic mean of 21.1, or 20.6 with the heavier counted as 50. Their density-of-states mass, with all bands and valleys, is 16.1 mₑ. At the edge's own wavevector, the next band lies 0.05 eV lower. Among the states within 0.1 eV of the edge, that vertical distance falls to zero.", "The gap of these bands, 1.81 eV, is well under HSE06's with spin–orbit coupling, 3.31, so their edges may be other states than the real ones, or have other shapes.", "The interpolation failed our checks on a uniform k-mesh of 120 points, so these masses are from one of 288, with any finer points near the band edges."], "on_the_method": {"known_error": "We have no test on bands as narrow as its electrons' and holes', whose masses depend strongly on the functional, and whose real carriers often hop as small polarons."}}, "run_times": {"this_property": ["r²SCAN+rVV10 single point with band energies, 11 runs (60 atoms, 18 k-points): from 22 s (bands at 37 k-points) to 2.0 min (bands at 320 k-points) on 16 vCPUs (AMD EPYC), summing to 12 min.", "BoltzTraP2, band interpolation and Boltzmann transport, 2 runs (60 atoms, 8 bands): 3 s (90 irreducible k-points) and 6 s (429 irreducible k-points) on 4 vCPUs (Intel Xeon).", "Together these used 3.2 vCPU-hours."]}}